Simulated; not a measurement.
{"formula": "Ba2CuAgP2", "space_group": "P-6m2", "property": "relaxed structure and formation energy", "method": {"name": "r²SCAN+rVV10", "program": "dft"}, "notes": ["A learned potential took the relaxation's first steps, and DFT finished it. No distortion of lower symmetry was looked for, except any that an order of spins or orbitals brings, so the crystal may be unstable against one.", "The hull is built from a list of measured and predicted phases of these elements, in the same method. Most of those were relaxed by a learned potential and then loosely by DFT, which in a few left the potential's cell as it was.", "In our tests the cohesive energies of 22 transition metals missed by 0.4 eV per atom on average, and a compound carries its elements' errors in proportion.", "A label such as P1 counts that element's sites, in the structure's order.", "The formation energy is relative to bcc Ba, fcc Cu, fcc Ag and black P (measured enthalpies usually start from red P or else from white P, which lies higher).", "Our list of phases has no other structure of this formula, so none was compared."], "caution": "Some of these results are doubtful; see the notes after them.", "values": {"formation_energy_eV_per_atom": -0.869, "energy_above_hull_meV_per_atom": 26, "cohesive_energy_eV_per_atom": 4.01, "band_gap_eV": 0.0, "states_at_fermi_level_per_eV_per_atom": 0.03, "unenhanced_sommerfeld_coefficient_mJ_per_K2_per_mol_of_atoms": 0.08, "density_g_per_cm3": 5.74, "volume_Å3_per_atom": 24.5, "magnetic_order": "none", "dimensions_of_bonding": 3, "is_polar": false, "nearest_neighbours_Å": {"Ag–P": 2.51, "Cu–P": 2.51, "Ba–Cu": 3.35}, "neighbours": {"Ba": "3 Cu at 3.35 Å, 6 P (3 at 3.35 and 3 at 3.38 Å) and 3 Ag at 3.38 Å [BaP₆ octahedron, angles 80 to 100°]", "Cu": "3 P at 2.51 Å and 6 Ba at 3.35 Å [CuP₃ trigonal plane]", "Ag": "3 P at 2.51 Å and 6 Ba at 3.38 Å [AgP₃ trigonal plane]", "P1": "3 Ag at 2.51 Å and 6 Ba at 3.38 Å [PAg₃Ba₆ tricapped trigonal prism]", "P2": "3 Cu at 2.51 Å and 6 Ba at 3.35 Å"}, "lowest_mixture_of_other_formulas": [{"formula": "BaAgP", "space_group": "P6_3/mmc", "share_of_atoms": 0.5, "formation_energy_eV_per_atom": -0.892, "structure_is_from": "the Materials Project"}, {"formula": "BaCuP", "space_group": "P6_3/mmc", "share_of_atoms": 0.5, "formation_energy_eV_per_atom": -0.897, "structure_is_from": "the Materials Project"}], "energy_above_that_mixture_meV_per_atom": 26}, "structure": {"cell": {"a": 4.349, "c": 8.975}, "sites": [["Ba", "2g", 0, 0, 0.2471], ["Cu", "1c", "1/3", "2/3", 0], ["Ag", "1f", "2/3", "1/3", 0.5], ["P", "1d", "1/3", "2/3", 0.5], ["P", "1e", "2/3", "1/3", 0]], "relaxed_in": "r²SCAN+rVV10", "before_relaxation": {"source": "a calculated one from the Open Quantum Materials Database", "space_group": "P-6m2", "cell": {"a": 4.381, "c": 9.117}, "sites": [["Ba", "2g", 0, 0, 0.2466], ["Cu", "1c", "1/3", "2/3", 0], ["Ag", "1f", "2/3", "1/3", 0.5], ["P", "1d", "1/3", "2/3", 0.5], ["P", "1e", "2/3", "1/3", 0]]}}, "notes_on_the_results": {"notes": ["The states at the Fermi level are averaged over about 0.1 eV. Its bands overlap so little that this average may be what gives it most of them, so they and the Sommerfeld coefficient are only rough.", "Through its 6 P, Ba shares faces with 2 Ba, edges with 6 Ba, 3 Cu and 3 Ag, and corners with 12 Ba (Ba–P–Ba 136°), 3 Cu and 3 Ag. Through its 3 P, Cu shares edges with 6 Ba, and corners with 6 Ba and 6 Cu (Cu–P–Cu 120°). Through its 3 P, Ag shares edges with 6 Ba, and corners with 6 Ba and 6 Ag (Ag–P–Ag 120°).", "No lower state came from starting with parallel spins.", "It has no gap, as the valence and conduction bands overlap, by at least 0.05 eV.", "Its bands, in r²SCAN+rVV10, touch or overlap only slightly, and that functional can close a real gap."], "on_the_method": {"known_error": "On compounds with a large volume per atom in our tests, it missed measured formation enthalpies by 0.06 eV per atom and volumes by 1.7% on average. Its competing phases and elements may have used any of our builds. Put on one zero, their energies agreed within 0.13 meV per atom in nine of ten, but about one magnetic run in fifty ended in another state."}}, "run_times": {"relaxation_and_ground_state": ["The learned potential PET-MAD, first guess at the structure, which DFT may not use (6 atoms): 12 s on 4 vCPUs (AMD EPYC).", "r²SCAN+rVV10 single point, 6 runs (6 atoms): from 5 s (81 k-points, spin-polarised) to 17 s (864 k-points) on 4 vCPUs (AMD EPYC), summing to 60 s.", "r²SCAN+rVV10 relaxation (6 atoms, 196 k-points, 5 steps): 12 s on 4 vCPUs (AMD EPYC).", "r²SCAN+rVV10 single point with band energies, 2 runs (6 atoms, 405 k-points): 6 s (bands at 147 k-points) and 12 s (bands at 412 k-points) on 16 vCPUs (AMD EPYC).", "r²SCAN+rVV10 single point with band energies, 2 runs (6 atoms, 405 k-points): 9 s (bands at 18 k-points) and 9 s (bands at 10 k-points) on 4 vCPUs (AMD EPYC).", "Together these used 12 vCPU-minutes."]}}